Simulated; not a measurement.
{"series": "H at the O vacancy of amorphous La₂O₃ in a stack of amorphous La₂O₃ on amorphous SiO₂, by its depth at interface 1, amorphous La₂O₃ under amorphous SiO₂", "what_changes": "its depth, and with it the local bonds and strain, which differ from site to site", "about": "These values are gathered from the members' own records, and the series may have further members that aren't given here. A pair of members is compared in the methods that have both. The methods disagree on it if two put it in opposite orders, each by more than any stated margin, and it's otherwise too close to tell if one is within that margin. Signs are counted likewise. A percentage is null where the mean size is within the margin. Agreement between methods doesn't show that they're right.", "quantities": [{"quantity": "the binding energy against the free atoms or radicals, in eV, with the Fermi level at mid-gap in amorphous La₂O₃", "methods_and_checks": ["Plane-wave PAW DFT, with waves that fade out about a cutoff of 510 eV and end at 561, the one k-point (¼, ¼, ¼) and 0.01 eV of Gaussian smearing. The meta-GGA r²SCAN and the screened hybrid HSE06 each relaxed all the atoms, at a fixed lattice. The learned potential PET-MAD proposed the forms. Each defect is in its lowest held charge, and a group such as OH is whole unless a note says otherwise. A layer's band edges are calculated apart, in the same functional on a k-mesh, and lined up by the potential at its inner atoms. They are the bulk material's, and lack a thin layer's confinement, though a monolayer's are those of the lone sheet. A crystal's have r²SCAN's shift from spin–orbit coupling, which nothing else has, and a glass's lie in the tails of its bands. Against 10 measured activation energies of H₂'s reaction with dangling bonds and of the H's loss, with zero-point terms, HSE06 was 0.35 eV off on average (16% of their size). That missed our marks, but beat predicting no change between like cases. The others' mean misses were: HISS 0.36 eV (17%), r²SCAN 0.39 eV (18%). At the Si and Ge of a channel, its barriers counted from H₂ in the gas were on average 0.33 eV too low (21%), and its energies to free an H atom 0.48 eV too high (18%). Some of the measured barriers count from H₂ dissolved in the oxide, which could move that first error by 0.1 eV (6%) either way. Those are all in Si, SiGe, SiC or SiO₂, and no other material's, passivant's or step's energy was checked. r²SCAN's anharmonic X–H stretches were on average 2.6% from 12 measured ones, some of them on free surfaces. That failed our check, as it did no better between like cases than predicting no change. Against 10 measured levels of dangling bonds at Si and SiC under SiO₂, HSE06 was 0.58 eV off on average (28% of the gap). That failed our check, as it did no better between like cases than predicting no change. On Si its +1/0 levels were on average 0.31 eV too low (28%), and its 0/−1 levels 0.13 eV too high (12%). Against 46 measured levels of main-group defects in bulk crystals, placed in the middle of such stacks' channels, HSE06 gave a value for 43, and was 0.13 eV off on average (7% of the gap). That missed our marks, but beat predicting no change between like cases. Against 24 measured levels of transition metals placed likewise, HSE06 was 0.18 eV off on average (13% of the gap). That passed our check. Against 9 measured levels in insulators, which are less surely assigned, HSE06 gave a value for 7, and was 0.54 eV off on average (8% of the insulator's calculated gap), mostly too low. That missed our marks, but beat predicting no change between like cases. Against 36 measured valence offsets at insulators, HSE06 was 0.73 eV off on average (36% of their size), mostly too low. That missed our marks, but beat predicting no change between like cases. HSE06's isotropic hyperfine couplings were a median of 22% from 9 measured ones. That missed our marks, but beat predicting no change between like cases."], "members": [{"member": "at a depth of 1.8 Å (O45, which was bonded to four La)", "note": "At mid-gap HSE06 has the charge +2 when bare, and +3 with the passivant. Bare: In HSE06's charge +2 the atoms that have moved or rebonded reach nearly or right across the cell, so that form may need its own periodic images. In HSE06's charge +3 the passivant has left the vacancy's neighbours, and bonds only to O126. The vacancy has itself moved or spread, so that charge's energies and levels include a rearrangement, which the bare defect's may lack. In HSE06's charge +2 the passivant has left the vacancy's neighbours, and bonds only to O142. That charge's energies and levels are those of the open vacancy with the passivant beside it. Bare: In r²SCAN the search found a lower electronic state for charge 0, whose energy is given without a relaxation of its own. Bare: In HSE06's charge +2 every held start rebonded, so that the defect left the site at which it was made, or spread into the glass. A level to a charge that stayed includes that rearrangement, which needn't be undone when the carrier returns. Bare: In r²SCAN charge +1 lies 0.52 eV lower, by its relaxation alone, once the defect has moved to a site nearby, which isn't counted here. Bare: In charge +2 and 0 the atoms ended in different forms in HSE06 and r²SCAN, so part of their difference is one of structure. With the passivant: In HSE06 the search found a lower electronic state for charge −1, whose energy is given without a relaxation of its own. With the passivant: In r²SCAN the search found a lower electronic state for charge −1, whose energy is given without a relaxation of its own. With the passivant: In r²SCAN charge +2 lies 0.10 eV lower, by its relaxation alone, once the defect has moved to a site nearby, which isn't counted here. With the passivant: In HSE06 these atoms have left their sites in the clean stack, by up to 3.5 Å: in charge +3, O126. The energies and levels of such a charge include that rearrangement. With the passivant: In charge +1 the atoms ended in different forms in HSE06 and r²SCAN, so part of their difference is one of structure. With the passivant: In HSE06's charge +3 and +2 the stack has rebonded well beyond the defect, and an atom over 5 Å away has moved by over 1 Å. Its energy and levels include that rearrangement.", "HSE06": 2.8, "HISS": 3.01, "r²SCAN": 2.54}, {"member": "at a depth of 2.4 Å (O62, which was bonded to three La)", "note": "At mid-gap HSE06 has the charge +2 when bare, and +3 with the passivant. In HSE06's charge +3 the passivant has left the vacancy's neighbours, and bonds only to O55. That charge's energies and levels are those of the open vacancy with the passivant beside it. In HSE06's charge +2 the passivant has left the vacancy's neighbours, and bonds only to O55. That charge's energies and levels are those of the open vacancy with the passivant beside it. Bare: In HSE06 the search found a lower electronic state for charge −2, whose energy is given without a relaxation of its own. With the passivant: In r²SCAN the search found a lower electronic state for charge −1, whose energy is given without a relaxation of its own. With the passivant: In HSE06 these atoms have left their sites in the clean stack, by up to 2.6 Å: in charge −1, H196. The energies and levels of such a charge include that rearrangement.", "HSE06": 3.3, "HISS": 3.55, "r²SCAN": 3.1}, {"member": "at a depth of 3.1 Å (O126, which was bonded to four La)", "note": "At mid-gap HSE06 has the charge +2 when bare, and +3 with the passivant. In HSE06's charge +3 the passivant has left the vacancy's neighbours, and bonds only to O70. That charge's energies and levels are those of the open vacancy with the passivant beside it. In HSE06's charge +2 the passivant has left the vacancy's neighbours, and bonds only to O134. That charge's energies and levels are those of the open vacancy with the passivant beside it. With the passivant: In HSE06 the search found a lower electronic state for charge −1, whose energy is given without a relaxation of its own. With the passivant: In r²SCAN the search found a lower electronic state for charge −1, whose energy is given without a relaxation of its own. With the passivant: In charge +3 the atoms ended in different forms in HSE06 and r²SCAN, so part of their difference is one of structure. With the passivant: In HSE06's charge +3 and +2 the stack has rebonded well beyond the defect, and an atom over 5 Å away has moved by over 1 Å. Its energy and levels include that rearrangement.", "r²SCAN": 2.85}, {"member": "at a depth of 6.1 Å (O158, which was bonded to four La)", "note": "At mid-gap HSE06 has the charge +2 when bare, and +3 with the passivant. In HSE06's charge +3 the passivant has left the vacancy's neighbours, and bonds only to O126. That charge's energies and levels are those of the open vacancy with the passivant beside it. In HSE06's charge +2 the passivant has left the vacancy's neighbours, and bonds only to O134. That charge's energies and levels are those of the open vacancy with the passivant beside it. Bare: In r²SCAN the search found a lower electronic state for charge 0, whose energy is given without a relaxation of its own. Bare: In r²SCAN charge +2 lies 0.28 eV lower, by its relaxation alone, once the defect has moved to a site nearby, which isn't counted here. Bare: In HSE06 these atoms have left their sites in the clean stack, by up to 1.6 Å: in charge 0 and −1, O134. The energies and levels of such a charge include that rearrangement. Bare: In HSE06's charge +1 the stack has rebonded well beyond the defect, and an atom over 5 Å away has moved by over 1 Å. Its energy and levels include that rearrangement. With the passivant: In HSE06's charge +1 the stack has rebonded well beyond the defect, and an atom over 5 Å away has moved by over 1 Å. Its energy and levels include that rearrangement.", "HSE06": 3.6, "HISS": 3.85, "r²SCAN": 3.35}]}, {"quantity": "the energy that passivation takes up, in eV, with atoms exchanged with their elements and the Fermi level at mid-gap in amorphous La₂O₃"}, {"quantity": "the level +3/+2 with the passivant, in eV over the valence edge of amorphous La₂O₃", "methods_and_checks": ["Plane-wave PAW DFT, with waves that fade out about a cutoff of 510 eV and end at 561, the one k-point (¼, ¼, ¼) and 0.01 eV of Gaussian smearing. The meta-GGA r²SCAN and the screened hybrid HSE06 each relaxed all the atoms, at a fixed lattice. The learned potential PET-MAD proposed the forms. Each defect is in its lowest held charge, and a group such as OH is whole unless a note says otherwise. A layer's band edges are calculated apart, in the same functional on a k-mesh, and lined up by the potential at its inner atoms. They are the bulk material's, and lack a thin layer's confinement, though a monolayer's are those of the lone sheet. A crystal's have r²SCAN's shift from spin–orbit coupling, which nothing else has, and a glass's lie in the tails of its bands. Against 10 measured activation energies of H₂'s reaction with dangling bonds and of the H's loss, with zero-point terms, HSE06 was 0.35 eV off on average (16% of their size). That missed our marks, but beat predicting no change between like cases. The others' mean misses were: HISS 0.36 eV (17%), r²SCAN 0.39 eV (18%). At the Si and Ge of a channel, its barriers counted from H₂ in the gas were on average 0.33 eV too low (21%), and its energies to free an H atom 0.48 eV too high (18%). Some of the measured barriers count from H₂ dissolved in the oxide, which could move that first error by 0.1 eV (6%) either way. Those are all in Si, SiGe, SiC or SiO₂, and no other material's, passivant's or step's energy was checked. r²SCAN's anharmonic X–H stretches were on average 2.6% from 12 measured ones, some of them on free surfaces. That failed our check, as it did no better between like cases than predicting no change. Against 10 measured levels of dangling bonds at Si and SiC under SiO₂, HSE06 was 0.58 eV off on average (28% of the gap). That failed our check, as it did no better between like cases than predicting no change. On Si its +1/0 levels were on average 0.31 eV too low (28%), and its 0/−1 levels 0.13 eV too high (12%). Against 46 measured levels of main-group defects in bulk crystals, placed in the middle of such stacks' channels, HSE06 gave a value for 43, and was 0.13 eV off on average (7% of the gap). That missed our marks, but beat predicting no change between like cases. Against 24 measured levels of transition metals placed likewise, HSE06 was 0.18 eV off on average (13% of the gap). That passed our check. Against 9 measured levels in insulators, which are less surely assigned, HSE06 gave a value for 7, and was 0.54 eV off on average (8% of the insulator's calculated gap), mostly too low. That missed our marks, but beat predicting no change between like cases. Against 36 measured valence offsets at insulators, HSE06 was 0.73 eV off on average (36% of their size), mostly too low. That missed our marks, but beat predicting no change between like cases. HSE06's isotropic hyperfine couplings were a median of 22% from 9 measured ones. That missed our marks, but beat predicting no change between like cases."], "members": [{"member": "at a depth of 1.8 Å (O45, which was bonded to four La)", "note": "In HSE06 these two charges are never the lowest together. In HSE06's charge +3 the passivant has left the vacancy's neighbours, and bonds only to O126. The vacancy has itself moved or spread, so that charge's energies and levels include a rearrangement, which the bare defect's may lack. In HSE06's charge +2 the passivant has left the vacancy's neighbours, and bonds only to O142. That charge's energies and levels are those of the open vacancy with the passivant beside it. Bare: In r²SCAN the search found a lower electronic state for charge 0, whose energy is given without a relaxation of its own. Bare: In HSE06's charge +2 every held start rebonded, so that the defect left the site at which it was made, or spread into the glass. A level to a charge that stayed includes that rearrangement, which needn't be undone when the carrier returns. Bare: In r²SCAN charge +1 lies 0.52 eV lower, by its relaxation alone, once the defect has moved to a site nearby, which isn't counted here. Bare: In charge +2 and 0 the atoms ended in different forms in HSE06 and r²SCAN, so part of their difference is one of structure. With the passivant: In HSE06 the search found a lower electronic state for charge −1, whose energy is given without a relaxation of its own. With the passivant: In r²SCAN the search found a lower electronic state for charge −1, whose energy is given without a relaxation of its own. With the passivant: In r²SCAN charge +2 lies 0.10 eV lower, by its relaxation alone, once the defect has moved to a site nearby, which isn't counted here. With the passivant: In HSE06 these atoms have left their sites in the clean stack, by up to 3.5 Å: in charge +3, O126. The energies and levels of such a charge include that rearrangement. With the passivant: In charge +1 the atoms ended in different forms in HSE06 and r²SCAN, so part of their difference is one of structure. With the passivant: In HSE06's charge +3 and +2 the stack has rebonded well beyond the defect, and an atom over 5 Å away has moved by over 1 Å. Its energy and levels include that rearrangement.", "HSE06": 4.3, "HISS": 4.77, "TASK": 3.71, "r²SCAN": 3.35}, {"member": "at a depth of 2.4 Å (O62, which was bonded to three La)", "note": "In HSE06 these two charges are never the lowest together. In HSE06's charge +3 the passivant has left the vacancy's neighbours, and bonds only to O55. That charge's energies and levels are those of the open vacancy with the passivant beside it. In HSE06's charge +2 the passivant has left the vacancy's neighbours, and bonds only to O55. That charge's energies and levels are those of the open vacancy with the passivant beside it. Bare: In HSE06 the search found a lower electronic state for charge −2, whose energy is given without a relaxation of its own. With the passivant: In r²SCAN the search found a lower electronic state for charge −1, whose energy is given without a relaxation of its own. With the passivant: In HSE06 these atoms have left their sites in the clean stack, by up to 2.6 Å: in charge −1, H196. The energies and levels of such a charge include that rearrangement.", "HISS": 3.72, "TASK": 2.97, "r²SCAN": 2.54}, {"member": "at a depth of 3.1 Å (O126, which was bonded to four La)", "note": "In HSE06 these two charges are never the lowest together. In HSE06's charge +3 the passivant has left the vacancy's neighbours, and bonds only to O70. That charge's energies and levels are those of the open vacancy with the passivant beside it. In HSE06's charge +2 the passivant has left the vacancy's neighbours, and bonds only to O134. That charge's energies and levels are those of the open vacancy with the passivant beside it. With the passivant: In HSE06 the search found a lower electronic state for charge −1, whose energy is given without a relaxation of its own. With the passivant: In r²SCAN the search found a lower electronic state for charge −1, whose energy is given without a relaxation of its own. With the passivant: In charge +3 the atoms ended in different forms in HSE06 and r²SCAN, so part of their difference is one of structure. With the passivant: In HSE06's charge +3 and +2 the stack has rebonded well beyond the defect, and an atom over 5 Å away has moved by over 1 Å. Its energy and levels include that rearrangement.", "r²SCAN": 2.97}, {"member": "at a depth of 6.1 Å (O158, which was bonded to four La)", "note": "In HSE06 these two charges are never the lowest together. In HSE06's charge +3 the passivant has left the vacancy's neighbours, and bonds only to O126. That charge's energies and levels are those of the open vacancy with the passivant beside it. In HSE06's charge +2 the passivant has left the vacancy's neighbours, and bonds only to O134. That charge's energies and levels are those of the open vacancy with the passivant beside it. Bare: In r²SCAN the search found a lower electronic state for charge 0, whose energy is given without a relaxation of its own. Bare: In r²SCAN charge +2 lies 0.28 eV lower, by its relaxation alone, once the defect has moved to a site nearby, which isn't counted here. Bare: In HSE06 these atoms have left their sites in the clean stack, by up to 1.6 Å: in charge 0 and −1, O134. The energies and levels of such a charge include that rearrangement. Bare: In HSE06's charge +1 the stack has rebonded well beyond the defect, and an atom over 5 Å away has moved by over 1 Å. Its energy and levels include that rearrangement. With the passivant: In HSE06's charge +1 the stack has rebonded well beyond the defect, and an atom over 5 Å away has moved by over 1 Å. Its energy and levels include that rearrangement.", "HSE06": 3.37, "HISS": 3.87, "TASK": 3.15, "r²SCAN": 2.69}]}, {"quantity": "the level +3/+1 with the passivant, in eV over the valence edge of amorphous La₂O₃", "methods_and_checks": ["Plane-wave PAW DFT, with waves that fade out about a cutoff of 510 eV and end at 561, the one k-point (¼, ¼, ¼) and 0.01 eV of Gaussian smearing. The meta-GGA r²SCAN and the screened hybrid HSE06 each relaxed all the atoms, at a fixed lattice. The learned potential PET-MAD proposed the forms. Each defect is in its lowest held charge, and a group such as OH is whole unless a note says otherwise. A layer's band edges are calculated apart, in the same functional on a k-mesh, and lined up by the potential at its inner atoms. They are the bulk material's, and lack a thin layer's confinement, though a monolayer's are those of the lone sheet. A crystal's have r²SCAN's shift from spin–orbit coupling, which nothing else has, and a glass's lie in the tails of its bands. Against 10 measured activation energies of H₂'s reaction with dangling bonds and of the H's loss, with zero-point terms, HSE06 was 0.35 eV off on average (16% of their size). That missed our marks, but beat predicting no change between like cases. The others' mean misses were: HISS 0.36 eV (17%), r²SCAN 0.39 eV (18%). At the Si and Ge of a channel, its barriers counted from H₂ in the gas were on average 0.33 eV too low (21%), and its energies to free an H atom 0.48 eV too high (18%). Some of the measured barriers count from H₂ dissolved in the oxide, which could move that first error by 0.1 eV (6%) either way. Those are all in Si, SiGe, SiC or SiO₂, and no other material's, passivant's or step's energy was checked. r²SCAN's anharmonic X–H stretches were on average 2.6% from 12 measured ones, some of them on free surfaces. That failed our check, as it did no better between like cases than predicting no change. Against 10 measured levels of dangling bonds at Si and SiC under SiO₂, HSE06 was 0.58 eV off on average (28% of the gap). That failed our check, as it did no better between like cases than predicting no change. On Si its +1/0 levels were on average 0.31 eV too low (28%), and its 0/−1 levels 0.13 eV too high (12%). Against 46 measured levels of main-group defects in bulk crystals, placed in the middle of such stacks' channels, HSE06 gave a value for 43, and was 0.13 eV off on average (7% of the gap). That missed our marks, but beat predicting no change between like cases. Against 24 measured levels of transition metals placed likewise, HSE06 was 0.18 eV off on average (13% of the gap). That passed our check. Against 9 measured levels in insulators, which are less surely assigned, HSE06 gave a value for 7, and was 0.54 eV off on average (8% of the insulator's calculated gap), mostly too low. That missed our marks, but beat predicting no change between like cases. Against 36 measured valence offsets at insulators, HSE06 was 0.73 eV off on average (36% of their size), mostly too low. That missed our marks, but beat predicting no change between like cases. HSE06's isotropic hyperfine couplings were a median of 22% from 9 measured ones. That missed our marks, but beat predicting no change between like cases."], "members": [{"member": "at a depth of 1.8 Å (O45, which was bonded to four La)", "note": "In HSE06's charge +3 the passivant has left the vacancy's neighbours, and bonds only to O126. The vacancy has itself moved or spread, so that charge's energies and levels include a rearrangement, which the bare defect's may lack. In HSE06's charge +2 the passivant has left the vacancy's neighbours, and bonds only to O142. That charge's energies and levels are those of the open vacancy with the passivant beside it. Bare: In r²SCAN the search found a lower electronic state for charge 0, whose energy is given without a relaxation of its own. Bare: In HSE06's charge +2 every held start rebonded, so that the defect left the site at which it was made, or spread into the glass. A level to a charge that stayed includes that rearrangement, which needn't be undone when the carrier returns. Bare: In r²SCAN charge +1 lies 0.52 eV lower, by its relaxation alone, once the defect has moved to a site nearby, which isn't counted here. Bare: In charge +2 and 0 the atoms ended in different forms in HSE06 and r²SCAN, so part of their difference is one of structure. With the passivant: In HSE06 the search found a lower electronic state for charge −1, whose energy is given without a relaxation of its own. With the passivant: In r²SCAN the search found a lower electronic state for charge −1, whose energy is given without a relaxation of its own. With the passivant: In r²SCAN charge +2 lies 0.10 eV lower, by its relaxation alone, once the defect has moved to a site nearby, which isn't counted here. With the passivant: In HSE06 these atoms have left their sites in the clean stack, by up to 3.5 Å: in charge +3, O126. The energies and levels of such a charge include that rearrangement. With the passivant: In charge +1 the atoms ended in different forms in HSE06 and r²SCAN, so part of their difference is one of structure. With the passivant: In HSE06's charge +3 and +2 the stack has rebonded well beyond the defect, and an atom over 5 Å away has moved by over 1 Å. Its energy and levels include that rearrangement.", "HSE06": 3.0, "HISS": 3.49, "TASK": 2.39}, {"member": "at a depth of 2.4 Å (O62, which was bonded to three La)", "note": "In HSE06's charge +3 the passivant has left the vacancy's neighbours, and bonds only to O55. That charge's energies and levels are those of the open vacancy with the passivant beside it. In HSE06's charge +2 the passivant has left the vacancy's neighbours, and bonds only to O55. That charge's energies and levels are those of the open vacancy with the passivant beside it. Bare: In HSE06 the search found a lower electronic state for charge −2, whose energy is given without a relaxation of its own. With the passivant: In r²SCAN the search found a lower electronic state for charge −1, whose energy is given without a relaxation of its own. With the passivant: In HSE06 these atoms have left their sites in the clean stack, by up to 2.6 Å: in charge −1, H196. The energies and levels of such a charge include that rearrangement.", "HSE06": 2.67, "HISS": 3.16, "TASK": 1.93, "r²SCAN": 1.92}, {"member": "at a depth of 3.1 Å (O126, which was bonded to four La)", "note": "In HSE06's charge +3 the passivant has left the vacancy's neighbours, and bonds only to O70. That charge's energies and levels are those of the open vacancy with the passivant beside it. In HSE06's charge +2 the passivant has left the vacancy's neighbours, and bonds only to O134. That charge's energies and levels are those of the open vacancy with the passivant beside it. With the passivant: In HSE06 the search found a lower electronic state for charge −1, whose energy is given without a relaxation of its own. With the passivant: In r²SCAN the search found a lower electronic state for charge −1, whose energy is given without a relaxation of its own. With the passivant: In charge +3 the atoms ended in different forms in HSE06 and r²SCAN, so part of their difference is one of structure. With the passivant: In HSE06's charge +3 and +2 the stack has rebonded well beyond the defect, and an atom over 5 Å away has moved by over 1 Å. Its energy and levels include that rearrangement.", "HSE06": 2.83, "HISS": 3.32, "TASK": 2.22, "r²SCAN": 2.1}, {"member": "at a depth of 6.1 Å (O158, which was bonded to four La)", "note": "In HSE06's charge +3 the passivant has left the vacancy's neighbours, and bonds only to O126. That charge's energies and levels are those of the open vacancy with the passivant beside it. In HSE06's charge +2 the passivant has left the vacancy's neighbours, and bonds only to O134. That charge's energies and levels are those of the open vacancy with the passivant beside it. Bare: In r²SCAN the search found a lower electronic state for charge 0, whose energy is given without a relaxation of its own. Bare: In r²SCAN charge +2 lies 0.28 eV lower, by its relaxation alone, once the defect has moved to a site nearby, which isn't counted here. Bare: In HSE06 these atoms have left their sites in the clean stack, by up to 1.6 Å: in charge 0 and −1, O134. The energies and levels of such a charge include that rearrangement. Bare: In HSE06's charge +1 the stack has rebonded well beyond the defect, and an atom over 5 Å away has moved by over 1 Å. Its energy and levels include that rearrangement. With the passivant: In HSE06's charge +1 the stack has rebonded well beyond the defect, and an atom over 5 Å away has moved by over 1 Å. Its energy and levels include that rearrangement.", "HSE06": 2.93, "HISS": 3.42, "TASK": 2.25, "r²SCAN": 2.18}]}, {"quantity": "the level +2/+1 with the passivant, in eV over the valence edge of amorphous La₂O₃", "methods_and_checks": ["Plane-wave PAW DFT, with waves that fade out about a cutoff of 510 eV and end at 561, the one k-point (¼, ¼, ¼) and 0.01 eV of Gaussian smearing. The meta-GGA r²SCAN and the screened hybrid HSE06 each relaxed all the atoms, at a fixed lattice. The learned potential PET-MAD proposed the forms. Each defect is in its lowest held charge, and a group such as OH is whole unless a note says otherwise. A layer's band edges are calculated apart, in the same functional on a k-mesh, and lined up by the potential at its inner atoms. They are the bulk material's, and lack a thin layer's confinement, though a monolayer's are those of the lone sheet. A crystal's have r²SCAN's shift from spin–orbit coupling, which nothing else has, and a glass's lie in the tails of its bands. Against 10 measured activation energies of H₂'s reaction with dangling bonds and of the H's loss, with zero-point terms, HSE06 was 0.35 eV off on average (16% of their size). That missed our marks, but beat predicting no change between like cases. The others' mean misses were: HISS 0.36 eV (17%), r²SCAN 0.39 eV (18%). At the Si and Ge of a channel, its barriers counted from H₂ in the gas were on average 0.33 eV too low (21%), and its energies to free an H atom 0.48 eV too high (18%). Some of the measured barriers count from H₂ dissolved in the oxide, which could move that first error by 0.1 eV (6%) either way. Those are all in Si, SiGe, SiC or SiO₂, and no other material's, passivant's or step's energy was checked. r²SCAN's anharmonic X–H stretches were on average 2.6% from 12 measured ones, some of them on free surfaces. That failed our check, as it did no better between like cases than predicting no change. Against 10 measured levels of dangling bonds at Si and SiC under SiO₂, HSE06 was 0.58 eV off on average (28% of the gap). That failed our check, as it did no better between like cases than predicting no change. On Si its +1/0 levels were on average 0.31 eV too low (28%), and its 0/−1 levels 0.13 eV too high (12%). Against 46 measured levels of main-group defects in bulk crystals, placed in the middle of such stacks' channels, HSE06 gave a value for 43, and was 0.13 eV off on average (7% of the gap). That missed our marks, but beat predicting no change between like cases. Against 24 measured levels of transition metals placed likewise, HSE06 was 0.18 eV off on average (13% of the gap). That passed our check. Against 9 measured levels in insulators, which are less surely assigned, HSE06 gave a value for 7, and was 0.54 eV off on average (8% of the insulator's calculated gap), mostly too low. That missed our marks, but beat predicting no change between like cases. Against 36 measured valence offsets at insulators, HSE06 was 0.73 eV off on average (36% of their size), mostly too low. That missed our marks, but beat predicting no change between like cases. HSE06's isotropic hyperfine couplings were a median of 22% from 9 measured ones. That missed our marks, but beat predicting no change between like cases."], "members": [{"member": "at a depth of 1.8 Å (O45, which was bonded to four La)", "note": "In HSE06 these two charges are never the lowest together. In HSE06's charge +3 the passivant has left the vacancy's neighbours, and bonds only to O126. The vacancy has itself moved or spread, so that charge's energies and levels include a rearrangement, which the bare defect's may lack. In HSE06's charge +2 the passivant has left the vacancy's neighbours, and bonds only to O142. That charge's energies and levels are those of the open vacancy with the passivant beside it. Bare: In r²SCAN the search found a lower electronic state for charge 0, whose energy is given without a relaxation of its own. Bare: In HSE06's charge +2 every held start rebonded, so that the defect left the site at which it was made, or spread into the glass. A level to a charge that stayed includes that rearrangement, which needn't be undone when the carrier returns. Bare: In r²SCAN charge +1 lies 0.52 eV lower, by its relaxation alone, once the defect has moved to a site nearby, which isn't counted here. Bare: In charge +2 and 0 the atoms ended in different forms in HSE06 and r²SCAN, so part of their difference is one of structure. With the passivant: In HSE06 the search found a lower electronic state for charge −1, whose energy is given without a relaxation of its own. With the passivant: In r²SCAN the search found a lower electronic state for charge −1, whose energy is given without a relaxation of its own. With the passivant: In r²SCAN charge +2 lies 0.10 eV lower, by its relaxation alone, once the defect has moved to a site nearby, which isn't counted here. With the passivant: In HSE06 these atoms have left their sites in the clean stack, by up to 3.5 Å: in charge +3, O126. The energies and levels of such a charge include that rearrangement. With the passivant: In charge +1 the atoms ended in different forms in HSE06 and r²SCAN, so part of their difference is one of structure. With the passivant: In HSE06's charge +3 and +2 the stack has rebonded well beyond the defect, and an atom over 5 Å away has moved by over 1 Å. Its energy and levels include that rearrangement."}, {"member": "at a depth of 2.4 Å (O62, which was bonded to three La)", "note": "In HSE06 these two charges are never the lowest together. In HSE06's charge +3 the passivant has left the vacancy's neighbours, and bonds only to O55. That charge's energies and levels are those of the open vacancy with the passivant beside it. In HSE06's charge +2 the passivant has left the vacancy's neighbours, and bonds only to O55. That charge's energies and levels are those of the open vacancy with the passivant beside it. Bare: In HSE06 the search found a lower electronic state for charge −2, whose energy is given without a relaxation of its own. With the passivant: In r²SCAN the search found a lower electronic state for charge −1, whose energy is given without a relaxation of its own. With the passivant: In HSE06 these atoms have left their sites in the clean stack, by up to 2.6 Å: in charge −1, H196. The energies and levels of such a charge include that rearrangement.", "HSE06": 2.09, "HISS": 2.59, "TASK": 0.9, "r²SCAN": 1.31}, {"member": "at a depth of 3.1 Å (O126, which was bonded to four La)", "note": "In HSE06 these two charges are never the lowest together. In HSE06's charge +3 the passivant has left the vacancy's neighbours, and bonds only to O70. That charge's energies and levels are those of the open vacancy with the passivant beside it. In HSE06's charge +2 the passivant has left the vacancy's neighbours, and bonds only to O134. That charge's energies and levels are those of the open vacancy with the passivant beside it. With the passivant: In HSE06 the search found a lower electronic state for charge −1, whose energy is given without a relaxation of its own. With the passivant: In r²SCAN the search found a lower electronic state for charge −1, whose energy is given without a relaxation of its own. With the passivant: In charge +3 the atoms ended in different forms in HSE06 and r²SCAN, so part of their difference is one of structure. With the passivant: In HSE06's charge +3 and +2 the stack has rebonded well beyond the defect, and an atom over 5 Å away has moved by over 1 Å. Its energy and levels include that rearrangement."}, {"member": "at a depth of 6.1 Å (O158, which was bonded to four La)", "note": "In HSE06 these two charges are never the lowest together. In HSE06's charge +3 the passivant has left the vacancy's neighbours, and bonds only to O126. That charge's energies and levels are those of the open vacancy with the passivant beside it. In HSE06's charge +2 the passivant has left the vacancy's neighbours, and bonds only to O134. That charge's energies and levels are those of the open vacancy with the passivant beside it. Bare: In r²SCAN the search found a lower electronic state for charge 0, whose energy is given without a relaxation of its own. Bare: In r²SCAN charge +2 lies 0.28 eV lower, by its relaxation alone, once the defect has moved to a site nearby, which isn't counted here. Bare: In HSE06 these atoms have left their sites in the clean stack, by up to 1.6 Å: in charge 0 and −1, O134. The energies and levels of such a charge include that rearrangement. Bare: In HSE06's charge +1 the stack has rebonded well beyond the defect, and an atom over 5 Å away has moved by over 1 Å. Its energy and levels include that rearrangement. With the passivant: In HSE06's charge +1 the stack has rebonded well beyond the defect, and an atom over 5 Å away has moved by over 1 Å. Its energy and levels include that rearrangement."}]}, {"quantity": "the level +1/0 with the passivant, in eV over the valence edge of amorphous La₂O₃", "methods_and_checks": ["Plane-wave PAW DFT, with waves that fade out about a cutoff of 510 eV and end at 561, the one k-point (¼, ¼, ¼) and 0.01 eV of Gaussian smearing. The meta-GGA r²SCAN and the screened hybrid HSE06 each relaxed all the atoms, at a fixed lattice. The learned potential PET-MAD proposed the forms. Each defect is in its lowest held charge, and a group such as OH is whole unless a note says otherwise. A layer's band edges are calculated apart, in the same functional on a k-mesh, and lined up by the potential at its inner atoms. They are the bulk material's, and lack a thin layer's confinement, though a monolayer's are those of the lone sheet. A crystal's have r²SCAN's shift from spin–orbit coupling, which nothing else has, and a glass's lie in the tails of its bands. Against 10 measured activation energies of H₂'s reaction with dangling bonds and of the H's loss, with zero-point terms, HSE06 was 0.35 eV off on average (16% of their size). That missed our marks, but beat predicting no change between like cases. The others' mean misses were: HISS 0.36 eV (17%), r²SCAN 0.39 eV (18%). At the Si and Ge of a channel, its barriers counted from H₂ in the gas were on average 0.33 eV too low (21%), and its energies to free an H atom 0.48 eV too high (18%). Some of the measured barriers count from H₂ dissolved in the oxide, which could move that first error by 0.1 eV (6%) either way. Those are all in Si, SiGe, SiC or SiO₂, and no other material's, passivant's or step's energy was checked. r²SCAN's anharmonic X–H stretches were on average 2.6% from 12 measured ones, some of them on free surfaces. That failed our check, as it did no better between like cases than predicting no change. Against 10 measured levels of dangling bonds at Si and SiC under SiO₂, HSE06 was 0.58 eV off on average (28% of the gap). That failed our check, as it did no better between like cases than predicting no change. On Si its +1/0 levels were on average 0.31 eV too low (28%), and its 0/−1 levels 0.13 eV too high (12%). Against 46 measured levels of main-group defects in bulk crystals, placed in the middle of such stacks' channels, HSE06 gave a value for 43, and was 0.13 eV off on average (7% of the gap). That missed our marks, but beat predicting no change between like cases. Against 24 measured levels of transition metals placed likewise, HSE06 was 0.18 eV off on average (13% of the gap). That passed our check. Against 9 measured levels in insulators, which are less surely assigned, HSE06 gave a value for 7, and was 0.54 eV off on average (8% of the insulator's calculated gap), mostly too low. That missed our marks, but beat predicting no change between like cases. Against 36 measured valence offsets at insulators, HSE06 was 0.73 eV off on average (36% of their size), mostly too low. That missed our marks, but beat predicting no change between like cases. HSE06's isotropic hyperfine couplings were a median of 22% from 9 measured ones. That missed our marks, but beat predicting no change between like cases."], "members": [{"member": "at a depth of 1.8 Å (O45, which was bonded to four La)", "note": "In HSE06's charge +3 the passivant has left the vacancy's neighbours, and bonds only to O126. The vacancy has itself moved or spread, so that charge's energies and levels include a rearrangement, which the bare defect's may lack. In HSE06's charge +2 the passivant has left the vacancy's neighbours, and bonds only to O142. That charge's energies and levels are those of the open vacancy with the passivant beside it. Bare: In r²SCAN the search found a lower electronic state for charge 0, whose energy is given without a relaxation of its own. Bare: In HSE06's charge +2 every held start rebonded, so that the defect left the site at which it was made, or spread into the glass. A level to a charge that stayed includes that rearrangement, which needn't be undone when the carrier returns. Bare: In r²SCAN charge +1 lies 0.52 eV lower, by its relaxation alone, once the defect has moved to a site nearby, which isn't counted here. Bare: In charge +2 and 0 the atoms ended in different forms in HSE06 and r²SCAN, so part of their difference is one of structure. With the passivant: In HSE06 the search found a lower electronic state for charge −1, whose energy is given without a relaxation of its own. With the passivant: In r²SCAN the search found a lower electronic state for charge −1, whose energy is given without a relaxation of its own. With the passivant: In r²SCAN charge +2 lies 0.10 eV lower, by its relaxation alone, once the defect has moved to a site nearby, which isn't counted here. With the passivant: In HSE06 these atoms have left their sites in the clean stack, by up to 3.5 Å: in charge +3, O126. The energies and levels of such a charge include that rearrangement. With the passivant: In charge +1 the atoms ended in different forms in HSE06 and r²SCAN, so part of their difference is one of structure. With the passivant: In HSE06's charge +3 and +2 the stack has rebonded well beyond the defect, and an atom over 5 Å away has moved by over 1 Å. Its energy and levels include that rearrangement.", "HSE06": 4.13, "HISS": 4.66, "r²SCAN": 3.32}, {"member": "at a depth of 2.4 Å (O62, which was bonded to three La)", "note": "In HSE06's charge +3 the passivant has left the vacancy's neighbours, and bonds only to O55. That charge's energies and levels are those of the open vacancy with the passivant beside it. In HSE06's charge +2 the passivant has left the vacancy's neighbours, and bonds only to O55. That charge's energies and levels are those of the open vacancy with the passivant beside it. Bare: In HSE06 the search found a lower electronic state for charge −2, whose energy is given without a relaxation of its own. With the passivant: In r²SCAN the search found a lower electronic state for charge −1, whose energy is given without a relaxation of its own. With the passivant: In HSE06 these atoms have left their sites in the clean stack, by up to 2.6 Å: in charge −1, H196. The energies and levels of such a charge include that rearrangement.", "HSE06": 4.01, "HISS": 4.52, "TASK": 3.7, "r²SCAN": 3.23}, {"member": "at a depth of 3.1 Å (O126, which was bonded to four La)", "note": "In HSE06's charge +3 the passivant has left the vacancy's neighbours, and bonds only to O70. That charge's energies and levels are those of the open vacancy with the passivant beside it. In HSE06's charge +2 the passivant has left the vacancy's neighbours, and bonds only to O134. That charge's energies and levels are those of the open vacancy with the passivant beside it. With the passivant: In HSE06 the search found a lower electronic state for charge −1, whose energy is given without a relaxation of its own. With the passivant: In r²SCAN the search found a lower electronic state for charge −1, whose energy is given without a relaxation of its own. With the passivant: In charge +3 the atoms ended in different forms in HSE06 and r²SCAN, so part of their difference is one of structure. With the passivant: In HSE06's charge +3 and +2 the stack has rebonded well beyond the defect, and an atom over 5 Å away has moved by over 1 Å. Its energy and levels include that rearrangement.", "HSE06": 4.13, "HISS": 4.65, "TASK": 3.83, "r²SCAN": 3.34}], "agreement": {"margin": 0.05, "HISS against HSE06": {"on_each_member's_sign": {"agree": 3, "disagree": 0}, "on_each_pair's_order": {"agree": 2, "disagree": 0, "too_close_to_tell": 1}, "mean_difference": 0.52, "mean_absolute_difference_as_percent_of_the_mean_size": 12.7, "mean_absolute_difference_in_changes_between_members_as_percent_of_their_mean_size": 16.7}, "r²SCAN against HSE06": {"on_each_member's_sign": {"agree": 3, "disagree": 0}, "on_each_pair's_order": {"agree": 2, "disagree": 0, "too_close_to_tell": 1}, "mean_difference": -0.793, "mean_absolute_difference_as_percent_of_the_mean_size": 19.4, "mean_absolute_difference_in_changes_between_members_as_percent_of_their_mean_size": 25.0}, "TASK against HSE06": {"on_each_member's_sign": {"agree": 2, "disagree": 0}, "on_each_pair's_order": {"agree": 1, "disagree": 0}, "mean_difference": -0.305, "mean_absolute_difference_as_percent_of_the_mean_size": 7.5, "mean_absolute_difference_in_changes_between_members_as_percent_of_their_mean_size": 8.3}}}, {"quantity": "the level 0/−1 with the passivant, in eV over the valence edge of amorphous La₂O₃", "methods_and_checks": ["Plane-wave PAW DFT, with waves that fade out about a cutoff of 510 eV and end at 561, the one k-point (¼, ¼, ¼) and 0.01 eV of Gaussian smearing. The meta-GGA r²SCAN and the screened hybrid HSE06 each relaxed all the atoms, at a fixed lattice. The learned potential PET-MAD proposed the forms. Each defect is in its lowest held charge, and a group such as OH is whole unless a note says otherwise. A layer's band edges are calculated apart, in the same functional on a k-mesh, and lined up by the potential at its inner atoms. They are the bulk material's, and lack a thin layer's confinement, though a monolayer's are those of the lone sheet. A crystal's have r²SCAN's shift from spin–orbit coupling, which nothing else has, and a glass's lie in the tails of its bands. Against 10 measured activation energies of H₂'s reaction with dangling bonds and of the H's loss, with zero-point terms, HSE06 was 0.35 eV off on average (16% of their size). That missed our marks, but beat predicting no change between like cases. The others' mean misses were: HISS 0.36 eV (17%), r²SCAN 0.39 eV (18%). At the Si and Ge of a channel, its barriers counted from H₂ in the gas were on average 0.33 eV too low (21%), and its energies to free an H atom 0.48 eV too high (18%). Some of the measured barriers count from H₂ dissolved in the oxide, which could move that first error by 0.1 eV (6%) either way. Those are all in Si, SiGe, SiC or SiO₂, and no other material's, passivant's or step's energy was checked. r²SCAN's anharmonic X–H stretches were on average 2.6% from 12 measured ones, some of them on free surfaces. That failed our check, as it did no better between like cases than predicting no change. Against 10 measured levels of dangling bonds at Si and SiC under SiO₂, HSE06 was 0.58 eV off on average (28% of the gap). That failed our check, as it did no better between like cases than predicting no change. On Si its +1/0 levels were on average 0.31 eV too low (28%), and its 0/−1 levels 0.13 eV too high (12%). Against 46 measured levels of main-group defects in bulk crystals, placed in the middle of such stacks' channels, HSE06 gave a value for 43, and was 0.13 eV off on average (7% of the gap). That missed our marks, but beat predicting no change between like cases. Against 24 measured levels of transition metals placed likewise, HSE06 was 0.18 eV off on average (13% of the gap). That passed our check. Against 9 measured levels in insulators, which are less surely assigned, HSE06 gave a value for 7, and was 0.54 eV off on average (8% of the insulator's calculated gap), mostly too low. That missed our marks, but beat predicting no change between like cases. Against 36 measured valence offsets at insulators, HSE06 was 0.73 eV off on average (36% of their size), mostly too low. That missed our marks, but beat predicting no change between like cases. HSE06's isotropic hyperfine couplings were a median of 22% from 9 measured ones. That missed our marks, but beat predicting no change between like cases."], "members": [{"member": "at a depth of 1.8 Å (O45, which was bonded to four La)", "note": "In HSE06's charge +3 the passivant has left the vacancy's neighbours, and bonds only to O126. The vacancy has itself moved or spread, so that charge's energies and levels include a rearrangement, which the bare defect's may lack. In HSE06's charge +2 the passivant has left the vacancy's neighbours, and bonds only to O142. That charge's energies and levels are those of the open vacancy with the passivant beside it. Bare: In r²SCAN the search found a lower electronic state for charge 0, whose energy is given without a relaxation of its own. Bare: In HSE06's charge +2 every held start rebonded, so that the defect left the site at which it was made, or spread into the glass. A level to a charge that stayed includes that rearrangement, which needn't be undone when the carrier returns. Bare: In r²SCAN charge +1 lies 0.52 eV lower, by its relaxation alone, once the defect has moved to a site nearby, which isn't counted here. Bare: In charge +2 and 0 the atoms ended in different forms in HSE06 and r²SCAN, so part of their difference is one of structure. With the passivant: In HSE06 the search found a lower electronic state for charge −1, whose energy is given without a relaxation of its own. With the passivant: In r²SCAN the search found a lower electronic state for charge −1, whose energy is given without a relaxation of its own. With the passivant: In r²SCAN charge +2 lies 0.10 eV lower, by its relaxation alone, once the defect has moved to a site nearby, which isn't counted here. With the passivant: In HSE06 these atoms have left their sites in the clean stack, by up to 3.5 Å: in charge +3, O126. The energies and levels of such a charge include that rearrangement. With the passivant: In charge +1 the atoms ended in different forms in HSE06 and r²SCAN, so part of their difference is one of structure. With the passivant: In HSE06's charge +3 and +2 the stack has rebonded well beyond the defect, and an atom over 5 Å away has moved by over 1 Å. Its energy and levels include that rearrangement.", "HSE06": 4.37, "HISS": 4.93, "r²SCAN": 3.6}, {"member": "at a depth of 2.4 Å (O62, which was bonded to three La)", "note": "In HSE06's charge +3 the passivant has left the vacancy's neighbours, and bonds only to O55. That charge's energies and levels are those of the open vacancy with the passivant beside it. In HSE06's charge +2 the passivant has left the vacancy's neighbours, and bonds only to O55. That charge's energies and levels are those of the open vacancy with the passivant beside it. Bare: In HSE06 the search found a lower electronic state for charge −2, whose energy is given without a relaxation of its own. With the passivant: In r²SCAN the search found a lower electronic state for charge −1, whose energy is given without a relaxation of its own. With the passivant: In HSE06 these atoms have left their sites in the clean stack, by up to 2.6 Å: in charge −1, H196. The energies and levels of such a charge include that rearrangement.", "HSE06": 4.2, "HISS": 4.71, "TASK": 4.17, "r²SCAN": 3.51}, {"member": "at a depth of 3.1 Å (O126, which was bonded to four La)", "note": "In HSE06's charge +3 the passivant has left the vacancy's neighbours, and bonds only to O70. That charge's energies and levels are those of the open vacancy with the passivant beside it. In HSE06's charge +2 the passivant has left the vacancy's neighbours, and bonds only to O134. That charge's energies and levels are those of the open vacancy with the passivant beside it. With the passivant: In HSE06 the search found a lower electronic state for charge −1, whose energy is given without a relaxation of its own. With the passivant: In r²SCAN the search found a lower electronic state for charge −1, whose energy is given without a relaxation of its own. With the passivant: In charge +3 the atoms ended in different forms in HSE06 and r²SCAN, so part of their difference is one of structure. With the passivant: In HSE06's charge +3 and +2 the stack has rebonded well beyond the defect, and an atom over 5 Å away has moved by over 1 Å. Its energy and levels include that rearrangement.", "HSE06": 4.42, "HISS": 4.97, "TASK": 4.12, "r²SCAN": 3.63}], "agreement": {"margin": 0.05, "HISS against HSE06": {"on_each_member's_sign": {"agree": 3, "disagree": 0}, "on_each_pair's_order": {"agree": 2, "disagree": 0, "too_close_to_tell": 1}, "mean_difference": 0.54, "mean_absolute_difference_as_percent_of_the_mean_size": 12.5, "mean_absolute_difference_in_changes_between_members_as_percent_of_their_mean_size": 22.7}, "r²SCAN against HSE06": {"on_each_member's_sign": {"agree": 3, "disagree": 0}, "on_each_pair's_order": {"agree": 2, "disagree": 0, "too_close_to_tell": 1}, "mean_difference": -0.75, "mean_absolute_difference_as_percent_of_the_mean_size": 17.3, "mean_absolute_difference_in_changes_between_members_as_percent_of_their_mean_size": 45.5}, "TASK against HSE06": {"on_each_member's_sign": {"agree": 2, "disagree": 0}, "on_each_pair's_order": {"agree": 0, "disagree": 0, "too_close_to_tell": 1}, "mean_difference": -0.165, "mean_absolute_difference_as_percent_of_the_mean_size": 3.8, "mean_absolute_difference_in_changes_between_members_as_percent_of_their_mean_size": 122.7}}}]}